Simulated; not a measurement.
{"formula": "MgZrTeO6", "space_group": "P-31c", "property": "effective masses", "method": {"name": "r²SCAN without spin–orbit coupling or phonons, as the bare bands' conductivity masses, averaged over each edge's carriers at 300 K", "program": "The DFT code and BoltzTraP2 26.3.1", "known_error": "We have no test on bands as narrow as its holes', whose masses depend strongly on the functional, and whose real carriers often hop as small polarons, while in our tests the electrons' masses of 12 semiconductors were 8% off HSE06's."}, "notes": ["A carrier's mass is the harmonic mean over directions.", "The distance to the next band is the least at one k-point, among the states within 0.1 eV of the edge.", "Coordinates of k are in the reciprocal axes of the conventional cell.", "The remaining notes are on the crystal's structure and ground state.", "The gap in r²SCAN is typically 20 to 30% too narrow, by our tests."], "caution": "Some of these results are doubtful; see the notes after them.", "values": {"electron_mass_mₑ": 0.77, "electron_masses_by_direction_mₑ": {"in the ab plane": 0.62, "along c": 1.5}, "electron_density_of_states_mass_mₑ": 0.78, "effective_density_of_conduction_states_at_300_K_per_cm3": 1.7e+19, "conduction_bottom_at": "Γ", "distance_to_the_next_conduction_band_eV": 0.05, "hole_mass_mₑ": 3.7, "hole_masses_by_direction_mₑ": {"in the ab plane": 8.9, "along c": 1.7}, "hole_density_of_states_mass_mₑ": 14, "effective_density_of_valence_states_at_300_K_per_cm3": 1.3e+21, "valence_top_at": "near k = (0.5, −0.25, 0.34)", "distance_to_the_next_valence_band_eV": 0.0}, "structure": {"cell": {"a": 5.279, "c": 8.945}, "sites": [["Mg", "2b", 0, 0, 0], ["Zr", "2c", "1/3", "2/3", 0.25], ["Te", "2d", "2/3", "1/3", 0.25], ["O", "12i", 0.0252, 0.3624, 0.6321]], "relaxed_in": "r²SCAN", "starting_structure": "a calculated one from the Alexandria database"}, "ground_state": {"method": "r²SCAN", "program": "dft", "energy_above_hull_meV_per_atom": 115, "magnetic_order": "none"}, "notes_on_the_results": {"notes": ["HSE06 puts the valence top at Γ, so the holes' masses may differ from these."]}, "run_times": {"this_property": ["r²SCAN single point with band energies, 2 runs (18 atoms, 48 k-points): 6 s (bands at 1 k-point) and 13 s (bands at 40 k-points) on 4 vCPUs (AMD EPYC).", "r²SCAN single point with band energies, 4 runs (18 atoms, 48 k-points): from 16 s (bands at 257 k-points) to 16 s (bands at 320 k-points) on 16 vCPUs (AMD EPYC), summing to 64 s.", "BoltzTraP2, band interpolation and Boltzmann transport (18 atoms, 7 bands, 513 irreducible k-points): 9 s on 4 vCPUs (AMD EPYC).", "Together these used 19 vCPU-minutes."]}}